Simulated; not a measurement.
{"formula": "BaLa8Ir5", "space_group": "C2/m", "property": "orbital make-up of the electronic states", "method": {"name": "r²SCAN, with Löwdin's projections of the states", "program": "our DFT code", "known_error": "In our tests on 61 crystals, our DFT code and VASP agreed within 0.05 eV on a centre and 1 point on a share nine times in ten, but another choice of orbitals often changes a share by 10 to 60% of itself, and typically moves a centre by 0.1 eV, or by 0.3 for an early metal's d and 0.7 for a metal's p."}, "notes": ["Our DFT code projects the states on free atoms' orbitals, made orthogonal by Löwdin's method, and our own script averages over energy, so counts and shares are approximate.", "A shell's centre is the mean energy of the middle 80% of its filled states, over all its element's atoms, and its marks are the means around their 10% and 90% points. Its count includes its share of the bonds, so a formally empty shell has one too.", "Energies are from the Fermi level, and states are counted down to −12 eV, or −17 for Ba 5p and La 5d. A shell may have gaps between its marks, so its centre is a mean and needn't be a level. Weight in a distant band can pull a mark far out, and the centre too.", "Densities of states are of both spins, and are converged to about 5%, except beside narrow peaks and in dips. Those at the Fermi level are averaged over about 0.1 eV, so beside a steep edge they take in its tail.", "The rest of the states lies in shells that aren't named, such as most elements' outer s, or in no orbital, as between the atoms. Most metals' empty p shells aren't projected on, so their neighbours' counts and shares take in part of that weight.", "The empty d shell of Ba is projected on for the shares, and not for the counts.", "The d shells of Ba and La are wide enough to take in part of the neighbours' states, so their weight in the filled states and at the Fermi level can be too high.", "The f shell of La is empty in the free atom, so its count is mixed in from other states, and its weight in the filled states and at the Fermi level depends much on the projection.", "These states are calculated without spin–orbit coupling, which would split Ba 5p and Ir 5d."], "caution": "The crystal's structure or ground state is in some doubt; see the notes after the results.", "structure": {"cell": {"a": 21.971, "b": 4.292, "c": 10.385, "beta": 103.65}, "sites": [["Ba", "2a", 0, 0, 0], ["La", "4i", 0.0727, 0, 0.6524], ["La", "4i", 0.2573, 0, 0.3378], ["La", "4i", 0.3206, 0, 0.0132], ["La", "4i", 0.4024, 0, 0.6397], ["Ir", "2d", 0, 0.5, 0.5], ["Ir", "4i", 0.1667, 0, 0.5074], ["Ir", "4i", 0.2024, 0, 0.8206]], "relaxed_in": "r²SCAN", "starting_structure": "a calculated one from the Alexandria database"}, "values": {"filled_shells": {"Ba 5p": {"electrons_per_atom": 6.0, "centre_eV": -14.87, "lower_mark_eV": -15.0, "upper_mark_eV": -14.8}, "La 5d": {"electrons_per_atom": 2.1, "centre_eV": -2.25, "lower_mark_eV": -3.6, "upper_mark_eV": -0.4}, "La 4f": {"electrons_per_atom": 0.2, "centre_eV": -2.27, "lower_mark_eV": -3.2, "upper_mark_eV": -0.6}, "Ir 5d": {"electrons_per_atom": 8.0, "centre_eV": -2.6, "lower_mark_eV": -3.4, "upper_mark_eV": -1.9}}, "states_at_the_fermi_level_per_eV_per_atom": 0.73, "mean_states_per_eV_per_atom_in_ranges_from_the_fermi_level": {"−1.5 to 0 eV": 0.53, "−0.3 to 0 eV": 0.63, "0 to 0.3 eV": 0.77, "0 to 1.5 eV": 1.2}, "shares_at_the_fermi_level_percent": {"La 5d": 56, "Ba 5d": 11, "Ir 5d": 6, "La 4f": 5, "the rest": 23}, "states_at_the_fermi_level_per_eV_per_atom_of_its_element": {"Ba 5d": 1.08, "La 5d": 0.71, "La 4f": 0.061, "Ir 5d": 0.12}}, "ground_state": {"method": "r²SCAN", "program": "our DFT code", "energy_above_hull_meV_per_atom": 16, "magnetic_order": "ferromagnetic", "kind_of_order_is_decided_in_this_method": false}, "notes_on_the_results": {"notes": ["Within 1.5 eV of the Fermi level the density of states, per eV and atom and averaged over about 0.1 eV, is highest (1.59) at +1.00 eV. Within 1.5 eV of the Fermi level it is lowest (0.41) at −1.00 eV.", "The remaining notes are on the crystal's structure and ground state.", "The magnetic order is undecided, since no order with opposed spins was tried. DFT often gives a metal weak moments that the real one lacks, so this one's may not be real."]}, "run_times": {"this_property": ["Our DFT code, r²SCAN single point with density of states, 4 runs (14 atoms, 324 k-points, 1,792-point k-mesh for the density of states, spin-polarised): 10 to 13 min each on 16 vCPUs (AMD EPYC), summing to 47 min.", "Of these, the runs added for the analysis of the shells (methods run: r²SCAN) used 6.2 vCPU-hours.", "Of these, the runs added for the analysis of the Fermi level (methods run: r²SCAN) used 6.4 vCPU-hours.", "A calculation may also rest on runs that weren't added for it."]}}